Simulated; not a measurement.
{"step": "CHNH2* → NH2* + CH*", "face": "RuAl(100)", "about": "Part of a network of reactions for the thermal atomic layer deposition of RuAl on itself. The slab was cut from the crystal at rev-vdW-DF2's lattice (a = 2.993 Å), and is 8.8 Å thick, with its lowest 57% of atoms held and Al outermost. In rev-vdW-DF2 it had the lowest surface energy of 8 endings of 5 low-index faces that aren't polar, each in its smallest cell, at chemical potentials midway between those of the film's equilibria with its two neighbouring solids. In rev-vdW-DF2's tests of this slab with Cl, CO and an adatom, a finer k-mesh than the energies' moved an energy of adsorption by up to 0.02 eV (0.9%), a wider cell (where the site was the same) by 0.02 eV (0.9%), and more held layers by 0.02 eV (1.2%), where the percentages are of those energies' mean size.", "method": "Plane-wave PAW DFT in our DFT code. rev-vdW-DF2 made the structures and vibrations, from starts that learned potentials proposed, and r²SCAN+rVV10, optB88-vdW and RPBE are single points on those structures. optB88-vdW is close kin to rev-vdW-DF2, so their agreement shows little, and RPBE has no dispersion, so it binds large fragments too weakly. A star marks what is adsorbed. Each fragment is alone in its cell on a clean face, where a film that grows is crowded and rough. Energies are electronic, with no zero-point energy unless they say so. The slab is Al48Ru36, with its lowest 48 atoms held, in a cell of 1.07 nm² by 25 Å, with a dipole correction. Its k-mesh is 2×2 shifted for structures and 3×3 for energies, which are extrapolated from a Gaussian smearing of 0.2 eV. Each energy had a search for lower electronic states. rev-vdW-DF2's also tested for a magnet, and the other methods have spin only where it found one. Wavenumbers are with the slab held still, so by the reduced mass the stretch of a bond to one of its atoms is too low, by up to about half where that atom is much the lighter. Reactants and products are each at their lowest found, and apart, from runs that aren't among those timed here. Atoms count as bonded within 1.22 times the sum of their covalent radii plus 0.1 Å, and hollows of different stacking aren't told apart.", "search": "The learned potential PET-MAD began 18 scans and 40 guesses with the bonds half made, and refined the lowest, which it also tried at 24 other places. Another learned potential climbed from 32 copies of the lowest tops. DFT tried 2 of the lowest paths, and a lower one may exist. Moves between sites and conformers are taken to be faster than the step. One calculator jumped between all these structures, which is the likely cause of any warning on its trajectory's energy.", "known_errors": ["Against 15 barriers of small molecules on Ru, Rh, Ir and NiAl, derived from measurements (three are those of functionals that match molecular beams, one of them RPBE), the mean absolute error was 0.41 eV (46% of the mean size) in rev-vdW-DF2, 0.50 (55%) in r²SCAN+rVV10, 0.35 (39%) in optB88-vdW and 0.16 (18%) in RPBE. On average rev-vdW-DF2 put the 7 from the gas 0.56 eV (77%) too low, the 5 splittings on the surface 0.29 eV (31%) too low and the 3 recombinations 0.28 eV (22%) too high. In rev-vdW-DF2, 29 differences between them of over 0.2 eV (0.87 on average) were 58% off, and 86% had the right sign. So rev-vdW-DF2 missed our pass mark (0.2 eV and 25%, with differences under 50% off and 85% right in sign). RPBE met it. Trends between faces are barely tested. No measured case had a halogen, a precursor or a large ligand, or was on Mo or a silicide.", "A random 162 steps were searched again on PET-MAD alone, about three times as hard and from another seed. In rev-vdW-DF2 its top was over 0.1 eV lower (about 14% of a typical barrier) in 24, and that much higher in 11. Only 10 of the lower ones were converged saddles that lead to the products, and those were at most 0.5 eV lower.", "As a test of the program alone, VASP made r²SCAN+rVV10 single points on the same structures for 1099 steps of smaller fragments without spin. Its barriers differed from our DFT code's by a mean 0.004 eV (0.6% of their mean size), and by at most 0.03."], "outcome": "The top is a saddle that was converged on DFT's forces, with a negative curvature along its mode. DFT relaxations from its two sides gave the structures before and after it. Those could stop at 0.05 eV/Å, so either may be a shelf and no true minimum.", "top_above_the_reactants_eV": {"rev-vdW-DF2": 0.64, "r²SCAN+rVV10": 0.71, "optB88-vdW": 0.6, "RPBE": 0.62, "range": "0.11 eV, 17% of their mean size (0.11 eV without RPBE)"}, "reaction_energy_eV": {"rev-vdW-DF2": -0.75, "r²SCAN+rVV10": -0.67, "optB88-vdW": -0.82, "RPBE": -0.89, "range": "0.22 eV, 28% of their mean size (0.15 eV without RPBE)", "signs": "agree"}, "rates": {"about": "By transition-state theory, at kT/h over the highest in free energy of the top and the two sides, with no tunnelling, diffusion or count of equivalent paths. Where two fragments meet, a constant is per site, and is to be multiplied by both coverages. The adsorbate's atoms vibrate harmonically on a rigid slab, with imaginary modes and those under 50 cm⁻¹ raised to that, which understates the entropy of what is loosely bound.", "°C": [200, 300, 400], "forward": {"rev-vdW-DF2_zero_point_change_to_the_top_eV": -0.12, "rev-vdW-DF2_prefactor_over_the_top_at_300_°C_per_s": "1.6e+13", "log10_rate_constant_per_s": {"rev-vdW-DF2": [7.5, 8.6, 9.3], "r²SCAN+rVV10": [6.8, 8.0, 8.8], "optB88-vdW": [8.0, 9.0, 9.7], "RPBE": [7.7, 8.8, 9.5], "range": [1.2, 1.0, 0.9], "range_without_RPBE": [1.2, 1.0, 0.9]}}, "backward": {"rev-vdW-DF2_zero_point_change_to_the_top_eV": 0.0, "rev-vdW-DF2_prefactor_over_the_top_at_300_°C_per_s": "7.4e+12", "log10_rate_constant_per_s": {"rev-vdW-DF2": [-2.0, 0.6, 2.4], "r²SCAN+rVV10": [-1.9, 0.7, 2.5], "optB88-vdW": [-2.3, 0.4, 2.3], "RPBE": [-3.2, -0.4, 1.6], "range": [1.3, 1.1, 0.9], "range_without_RPBE": [0.4, 0.3, 0.2]}}}, "in_rev-vdW-DF2": {"apart": {"CHNH2*": "C to 2 Al and 1 Ru; N to 1 Al", "CH*": "C to 4 Al and 1 Ru", "NH2*": "N to 2 Al"}, "along_the_path": {"before": {"eV_against_the_top_on_the_structures_mesh": -0.65, "parting_C1–N3_Å": 1.51, "bonded": "C to 2 Al and 1 Ru; N to 1 Al"}, "top": {"eV_against_the_top_on_the_structures_mesh": 0.0, "parting_C1–N3_Å": 2.19, "bonded": "C to 3 Al and 1 Ru; N to 1 Al"}, "after": {"eV_against_the_top_on_the_structures_mesh": -0.81, "parting_C1–N3_Å": 3.66, "bonded": "C to 2 Al and 2 Ru; N to 1 Al"}}, "at_the_top": {"bonds_to_the_slab_Å": {"C1–Al(s)": [1.93, 2.32, 2.5], "C1–Ru(s)": [2.15], "N3–Al(s)": [1.88]}, "own_bonds_Å": {"C1–H2": 1.11, "N3–H4": 1.02, "N3–H5": 1.02}, "bader_charge_e": -1.76, "bader_charges_e": {"C1": -1.15, "H2": -0.01, "N3": -1.29, "H4": 0.35, "H5": 0.34}, "work_function_eV": {"clean": 3.36, "with_it": 3.25}, "d_band_centre_of_the_bonded_atoms_when_clean_eV": -1.24, "largest_move_of_a_slab_atom_Å": 0.21, "wavenumbers_cm-1": "296i 136 195 347 471 485 564 581 605 697 838 1493 2853 3401 3504", "structure_Å": "C1 0.00 0.00 0.95; H2 -0.48 0.48 1.82; N3 -0.13 -1.91 2.01; H4 0.67 -1.80 2.63; H5 -0.99 -1.97 2.56; Ru(s) -0.47 -0.25 -1.14; Al(s) -0.94 1.90 0.01; Al(s) 1.75 0.14 0.14; Al(s) -0.04 -2.38 0.19"}}, "run_times": ["a search for a fragment's poses with the learned potential PET-MAD (89 atoms): 173 s on 16 vCPUs (AMD EPYC).", "a search for a step's saddles with the learned potential PET-MAD (89 atoms): 379 s on 16 vCPUs (AMD EPYC).", "rev-vdW-DF2 search for a saddle and its ends in our DFT code, with the learned potential PET-MAD choosing the steps (89 atoms): 624 s on 16 vCPUs (AMD EPYC).", "rev-vdW-DF2 relaxation of a slab in our DFT code (84 atoms): 28 s on 16 vCPUs (AMD EPYC).", "rev-vdW-DF2 single point on a slab in our DFT code, with a search for lower electronic states, 3 runs (84 to 89 atoms): 19 to 293 s each on 16 vCPUs (AMD EPYC).", "r²SCAN+rVV10 single point on a slab in our DFT code, with a search for lower electronic states, 2 runs (84 to 89 atoms): 89 to 165 s each on 16 vCPUs (AMD EPYC).", "optB88-vdW single point on a slab in our DFT code, with a search for lower electronic states, 2 runs (84 to 89 atoms): 42 to 55 s each on 16 vCPUs (AMD EPYC).", "RPBE single point on a slab in our DFT code, with a search for lower electronic states, 2 runs (84 to 89 atoms): 21 to 46 s each on 16 vCPUs (AMD EPYC).", "searches for saddles and their ends with a learned potential, and not DFT (89 atoms): 5 s on one shared H100.", "rev-vdW-DF2 force constants of an adsorbate by finite differences in our DFT code (89 atoms): 450 s on 16 vCPUs (AMD EPYC)."]}